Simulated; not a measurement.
{"formula": "LiBr", "space_group": "Fm-3m", "property": "the elastic constants, and the bulk, shear and Young's moduli", "method": {"name": "small strains, starting from the crystal as relaxed in r²SCAN", "program": "our DFT code", "run_in": "r²SCAN", "as_run": ["Our DFT code strained the relaxed crystal, in r²SCAN."], "in_general": "The cell is strained slightly along each independent direction, its atoms are relaxed, and the elastic constants are read from the stresses, in the ground state's own method and magnetic order. The moduli are Hill's means for a dense polycrystal at 0 K. They say how a perfect crystal gives at first, and nothing of when it yields or breaks. Our DFT code, VASP or ABINIT gives the forces and stresses, and our own scripts fit the constants to them. Outside our DFT code they also relax the atoms, and they correct VASP's stress for its cutoff."}, "notes": ["Our DFT code strained the relaxed crystal, in r²SCAN."], "structure": {"cell": {"a": 5.481}, "sites": [["Li", "4a", 0, 0, 0], ["Br", "4b", 0.5, 0.5, 0.5]], "relaxed_in": "r²SCAN", "starting_structure": "a measured one from the Crystallography Open Database"}, "values": {"bulk_modulus_in_GPa": 28, "shear_modulus_in_GPa": 19, "Young's_modulus_in_GPa": 45}, "notes_on_the_results": {"notes": ["Elastic constants in GPa (atoms relaxed under strains of about 1%): C₁₁ = 48.0, C₁₂ = 17.8, C₄₄ = 21.2.", "A polycrystal, by Hill's mean: bulk modulus 27.9 GPa, shear modulus 18.5 GPa, Young's modulus 45.5 GPa, Poisson's ratio 0.23."]}, "run_times": {"this_calculation": ["Our DFT code, r²SCAN relaxation in a fixed cell for the elastic constants, 2 runs (2 atoms, 432 k-points, 1 step): 2 to 5 s each on 4 vCPUs (Intel Xeon)."]}}